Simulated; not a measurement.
{"formula": "Pd6Sn2Te", "space_group": "P-62m", "property": "relaxed structure and formation energy", "method": {"name": "r²SCAN", "program": "dft", "known_error": "On alloys and other crystals with few anions or none in our tests, it missed measured formation enthalpies by 0.05 eV per atom and volumes by 1.5% on average. Its competing phases and elements may have used any of our builds. Put on one zero, their energies agreed within 0.13 meV per atom in nine of ten, but about one magnetic run in fifty ended in another state."}, "notes": ["A learned potential took the relaxation's first steps, and DFT finished it. No distortion of lower symmetry was looked for, except any that an order of spins or orbitals brings, so the crystal may be unstable against one.", "The values with spin–orbit coupling rest on a further run, with no atom moved. All the others leave it out.", "The hull is built from a list of measured and predicted phases of these elements, in the same method. Most of those were relaxed by a learned potential and then loosely by DFT, which in a few left the potential's cell as it was.", "In our tests the cohesive energies of 22 transition metals missed by 0.4 eV per atom on average, and a compound carries its elements' errors in proportion.", "The states at the Fermi level are averaged over about 0.1 eV.", "A label such as Pd1 counts that element's sites, in the structure's order.", "The formation energy is relative to fcc Pd (ferromagnetic in r²SCAN, unlike the real metal; the moments lower that metal by about 10 meV per Pd atom), grey Sn and trigonal Te.", "Our list of phases has no other structure of this formula, so none was compared."], "values": {"formation_energy_eV_per_atom": -0.42, "energy_above_hull_meV_per_atom": 66, "cohesive_energy_eV_per_atom": 4.13, "band_gap_eV": 0.0, "states_at_fermi_level_per_eV_per_atom": 0.33, "unenhanced_sommerfeld_coefficient_mJ_per_K2_per_mol_of_atoms": 0.78, "density_g_per_cm3": 10.69, "volume_Å3_per_atom": 17.33, "magnetic_order": "none", "formation_energy_with_spin_orbit_eV_per_atom": -0.411, "band_gap_with_spin_orbit_eV": 0.0, "states_at_fermi_level_with_spin_orbit_per_eV_per_atom": 0.33, "dimensions_of_bonding": 3, "is_polar": false, "nearest_neighbours_Å": {"Pd–Sn": 2.64, "Pd–Te": 2.73}, "neighbours": {"Pd1": "2 Sn at 2.64 Å, 2 Te at 2.73 Å and 8 Pd (2 at 2.94, 4 at 3.02 and 2 at 3.23 Å)", "Pd2": "1 Te at 2.80 Å, 4 Sn at 2.85 Å and 8 Pd (2 at 2.94, 4 at 3.02 and 2 at 3.23 Å)", "Sn": "9 Pd (3 at 2.64 and 6 at 2.85 Å) and 2 Sn at 3.23 Å", "Te": "9 Pd (6 at 2.73 and 3 at 2.80 Å) and 2 Te at 3.23 Å"}, "lowest_mixture_of_other_formulas": [{"formula": "Pd5SnTe2", "space_group": "I4/mmm", "share_of_atoms": 0.444, "formation_energy_eV_per_atom": -0.447, "structure_is_from": "Alexandria"}, {"formula": "Pd2Sn", "space_group": "Pnma", "share_of_atoms": 0.333, "formation_energy_eV_per_atom": -0.528, "structure_is_from": "the Materials Project"}, {"formula": "Pd3Sn", "space_group": "Pm-3m", "share_of_atoms": 0.222, "formation_energy_eV_per_atom": -0.5, "structure_is_from": "the Materials Project"}], "energy_above_that_mixture_meV_per_atom": 66}, "structure": {"cell": {"a": 7.463, "c": 3.233}, "sites": [["Pd", "3f", 0.2953, 0, 0], ["Pd", "3g", 0.6244, 0, 0.5], ["Sn", "2c", "1/3", "2/3", 0], ["Te", "1b", 0, 0, 0.5]], "relaxed_in": "r²SCAN", "before_relaxation": {"source": "a calculated one from the Alexandria database", "space_group": "P-62m", "cell": {"a": 7.559, "c": 3.214}, "sites": [["Pd", "3f", 0.2958, 0, 0], ["Pd", "3g", 0.6267, 0, 0.5], ["Sn", "2c", "1/3", "2/3", 0], ["Te", "1b", 0, 0, 0.5]]}}, "notes_on_the_results": {"notes": ["No lower state came from starting with parallel spins."]}, "run_times": {"relaxation_and_ground_state": ["The learned potential PET-MAD, first guess at the structure, which DFT may not use (9 atoms): 13 s on 4 vCPUs (AMD EPYC).", "r²SCAN single point, 5 runs (9 atoms): from 9 s (275 k-points, light settings) to 24 s (735 k-points) on 4 vCPUs (AMD EPYC), summing to 84 s.", "r²SCAN relaxation (9 atoms, 275 k-points, 5 steps): 26 s on 4 vCPUs (AMD EPYC).", "r²SCAN relaxation (9 atoms, 735 k-points, 5 steps): 13 s on 16 vCPUs (AMD EPYC).", "r²SCAN single point with band energies (9 atoms, 324 k-points, bands at 144 k-points): 15 s on 16 vCPUs (AMD EPYC).", "r²SCAN single point with density of states (9 atoms, 144 k-points, 1,152-point k-mesh for the density of states): 26 s on 4 vCPUs (AMD EPYC).", "r²SCAN+SOC single point with density of states (9 atoms, 144 k-points, 1,152-point k-mesh for the density of states): 23 s on 16 vCPUs (AMD EPYC).", "Together these used 24 vCPU-minutes."]}}